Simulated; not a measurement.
{"formula": "MgV8O20", "space_group": "Pm", "property": "electric field gradients and quadrupole couplings", "method": {"name": "r²SCAN+U+rVV10 (U = 1 eV on V)", "program": "dft", "known_error": "In our tests on 74 crystals, none a known magnet or with a U, 83 quadrupole couplings lay typically 10% from the measured ones, but small ones can be far off, and in four salts with nearly degenerate d orbitals Fe's Mössbauer splittings were mostly 1.6 to 3 times too large."}, "notes": ["The gradients are for atoms at rest. Vzz is the tensor's principal value of largest size. A coupling is the size of eQVzz/h, for the isotope's tabulated quadrupole moment Q (Stone, IAEA, INDC(NDS)-0833, 2021). A site's number counts its element's sites in the structure's order.", "The gradients are those of the magnetic state, whose order, uneven filling of the orbitals or slight distortion can give a site a gradient or an asymmetry that the structure's symmetry forbids. Where it makes a site's atoms differ, the largest is given. An NQR line leaves out the hyperfine field of that order, which would split it.", "The remaining notes are on the crystal's structure and ground state.", "r²SCAN+U+rVV10 can choose the wrong magnetic order, or give one to a crystal that really has none.", "A U can give moments to a compound with one d electron that really has none, as it does the metal SrVO₃, and VO₂, whose ions really pair."], "caution": "Some of these results are doubtful; see the notes after them.", "values": {"sites": {"Mg": {"Vzz_1e21_V_per_m2": -2.22, "asymmetry": 0.8, "isotope": "25Mg", "quadrupole_coupling_size_MHz": 10.7, "highest_NQR_line_MHz": 2.92}, "V1": {"Vzz_1e21_V_per_m2": -0.72, "asymmetry": 0.47, "Vzz_axis": "at 20° to its shortest bond (to O)", "isotope": "51V", "quadrupole_coupling_size_MHz": 0.903, "highest_NQR_line_MHz": 0.189}, "V2": {"Vzz_1e21_V_per_m2": 1.27, "asymmetry": 0.21, "Vzz_axis": "at 70° to its shortest bond (to O)", "isotope": "51V", "quadrupole_coupling_size_MHz": 1.59, "highest_NQR_line_MHz": 0.34}, "V3": {"Vzz_1e21_V_per_m2": -1.52, "asymmetry": 0.71, "Vzz_axis": "at 32° to its shortest bond (to O)", "isotope": "51V", "quadrupole_coupling_size_MHz": 1.91, "highest_NQR_line_MHz": 0.387}, "V4": {"Vzz_1e21_V_per_m2": 3.28, "asymmetry": 0.41, "Vzz_axis": "towards a neighbouring O", "isotope": "51V", "quadrupole_coupling_size_MHz": 4.13, "highest_NQR_line_MHz": 0.869}, "V5": {"Vzz_1e21_V_per_m2": 4.88, "asymmetry": 0.16, "Vzz_axis": "at 31° to its shortest bond (to O)", "isotope": "51V", "quadrupole_coupling_size_MHz": 6.14, "highest_NQR_line_MHz": 1.31}, "V6": {"Vzz_1e21_V_per_m2": 10.3, "asymmetry": 0.25, "Vzz_axis": "towards a neighbouring O", "isotope": "51V", "quadrupole_coupling_size_MHz": 12.9, "highest_NQR_line_MHz": 2.75}, "V7": {"Vzz_1e21_V_per_m2": 1.81, "asymmetry": 0.28, "Vzz_axis": "at 18° to its shortest bond (to O)", "isotope": "51V", "quadrupole_coupling_size_MHz": 2.27, "highest_NQR_line_MHz": 0.483}, "V8": {"Vzz_1e21_V_per_m2": -0.58, "asymmetry": 0.97, "isotope": "51V", "quadrupole_coupling_size_MHz": 0.735, "highest_NQR_line_MHz": 0.141}, "O1": {"Vzz_1e21_V_per_m2": -1.98, "asymmetry": 0.61, "isotope": "17O", "quadrupole_coupling_size_MHz": 1.22, "highest_NQR_line_MHz": 0.345}, "O2": {"Vzz_1e21_V_per_m2": -1.78, "asymmetry": 0.15, "isotope": "17O", "quadrupole_coupling_size_MHz": 1.1, "highest_NQR_line_MHz": 0.329}, "O3": {"Vzz_1e21_V_per_m2": -3.36, "asymmetry": 0.38, "isotope": "17O", "quadrupole_coupling_size_MHz": 2.08, "highest_NQR_line_MHz": 0.607}, "O4": {"Vzz_1e21_V_per_m2": -2.06, "asymmetry": 0.45, "isotope": "17O", "quadrupole_coupling_size_MHz": 1.27, "highest_NQR_line_MHz": 0.369}, "O5": {"Vzz_1e21_V_per_m2": -4.27, "asymmetry": 0.26, "isotope": "17O", "quadrupole_coupling_size_MHz": 2.64, "highest_NQR_line_MHz": 0.783}, "O6": {"Vzz_1e21_V_per_m2": -4.81, "asymmetry": 0.33, "isotope": "17O", "quadrupole_coupling_size_MHz": 2.98, "highest_NQR_line_MHz": 0.875}, "O7": {"Vzz_1e21_V_per_m2": -1.44, "asymmetry": 0.77, "isotope": "17O", "quadrupole_coupling_size_MHz": 0.891, "highest_NQR_line_MHz": 0.245}, "O8": {"Vzz_1e21_V_per_m2": -4.62, "asymmetry": 0.65, "isotope": "17O", "quadrupole_coupling_size_MHz": 2.86, "highest_NQR_line_MHz": 0.801}, "O9": {"Vzz_1e21_V_per_m2": 1.34, "asymmetry": 0.28, "isotope": "17O", "quadrupole_coupling_size_MHz": 0.83, "highest_NQR_line_MHz": 0.245}, "O10": {"Vzz_1e21_V_per_m2": -3.92, "asymmetry": 0.6, "isotope": "17O", "quadrupole_coupling_size_MHz": 2.42, "highest_NQR_line_MHz": 0.685}, "O11": {"Vzz_1e21_V_per_m2": 4.07, "asymmetry": 0.91, "isotope": "17O", "quadrupole_coupling_size_MHz": 2.52, "highest_NQR_line_MHz": 0.675}, "O12": {"Vzz_1e21_V_per_m2": -2.07, "asymmetry": 0.41, "isotope": "17O", "quadrupole_coupling_size_MHz": 1.28, "highest_NQR_line_MHz": 0.372}, "O13": {"Vzz_1e21_V_per_m2": -4.67, "asymmetry": 0.96, "isotope": "17O", "quadrupole_coupling_size_MHz": 2.89, "highest_NQR_line_MHz": 0.769}, "O14": {"Vzz_1e21_V_per_m2": -2.91, "asymmetry": 0.06, "isotope": "17O", "quadrupole_coupling_size_MHz": 1.8, "highest_NQR_line_MHz": 0.54}, "O15": {"Vzz_1e21_V_per_m2": -1.49, "asymmetry": 0.06, "isotope": "17O", "quadrupole_coupling_size_MHz": 0.923, "highest_NQR_line_MHz": 0.277}, "O16": {"Vzz_1e21_V_per_m2": -4.73, "asymmetry": 0.71, "isotope": "17O", "quadrupole_coupling_size_MHz": 2.93, "highest_NQR_line_MHz": 0.812}, "O17": {"Vzz_1e21_V_per_m2": 1.08, "asymmetry": 0.33, "isotope": "17O", "quadrupole_coupling_size_MHz": 0.67, "highest_NQR_line_MHz": 0.197}, "O18": {"Vzz_1e21_V_per_m2": 4.89, "asymmetry": 0.73, "isotope": "17O", "quadrupole_coupling_size_MHz": 3.03, "highest_NQR_line_MHz": 0.838}, "O19": {"Vzz_1e21_V_per_m2": -2.37, "asymmetry": 0.66, "isotope": "17O", "quadrupole_coupling_size_MHz": 1.47, "highest_NQR_line_MHz": 0.41}, "O20": {"Vzz_1e21_V_per_m2": 1.63, "asymmetry": 0.8, "isotope": "17O", "quadrupole_coupling_size_MHz": 1.01, "highest_NQR_line_MHz": 0.276}}}, "structure": {"cell": {"a": 9.811, "b": 3.564, "c": 10.162, "beta": 89.81}, "sites": [["Mg", "1a", -0.0003, 0, 0.0032], ["V", "1a", 0.0807, 0, 0.3972], ["V", "1a", 0.272, 0, 0.7559], ["V", "1a", 0.5815, 0, 0.6663], ["V", "1a", 0.7776, 0, 0.2873], ["V", "1b", 0.0189, 0.5, 0.7592], ["V", "1b", 0.2131, 0.5, 0.1915], ["V", "1b", 0.5223, 0.5, 0.2603], ["V", "1b", 0.7178, 0.5, 0.8741], ["O", "1a", 0.0733, 0, 0.8171], ["O", "1a", 0.1445, 0, 0.5403], ["O", "1a", 0.2166, 0, 0.2552], ["O", "1a", 0.3526, 0, 0.8894], ["O", "1a", 0.4058, 0, 0.6348], ["O", "1a", 0.5857, 0, 0.2395], ["O", "1a", 0.6537, 0, 0.5278], ["O", "1a", 0.716, 0, 0.8148], ["O", "1a", 0.872, 0, 0.1551], ["O", "1a", 0.9005, 0, 0.4138], ["O", "1b", 0.0867, 0.5, 0.3418], ["O", "1b", 0.1113, 0.5, 0.0584], ["O", "1b", 0.2198, 0.5, 0.7297], ["O", "1b", 0.3925, 0.5, 0.1448], ["O", "1b", 0.441, 0.5, 0.3945], ["O", "1b", 0.5867, 0.5, 0.7277], ["O", "1b", 0.6436, 0.5, 0.0118], ["O", "1b", 0.7287, 0.5, 0.3062], ["O", "1b", 0.8964, 0.5, 0.9117], ["O", "1b", 0.9158, 0.5, 0.6401]], "relaxed_in": "r²SCAN+U+rVV10 (U = 1 eV on V)", "starting_structure": "a calculated one from the Materials Project"}, "ground_state": {"method": "r²SCAN+U+rVV10", "program": "dft", "energy_above_hull_meV_per_atom": 48, "magnetic_order": "ferromagnetic", "kind_of_order_is_decided_in_this_method": false}, "notes_on_the_results": {"notes": ["By Löwdin's projections, V4's d orbitals hold 3.15 electrons, and dxy + dx²−y² − (dxz + dyz)/2 − dz² is −0.13, with z along the axis of Vzz; V5's d orbitals hold 3.31 electrons, and dxy + dx²−y² − (dxz + dyz)/2 − dz² is +0.08, with z along the axis of Vzz; V6's d orbitals hold 3.23 electrons, and dxy + dx²−y² − (dxz + dyz)/2 − dz² is +0.42, with z along the axis of Vzz. These counts move charge from anions to cations, so they compare only between sites with like neighbours, and to about 0.03 electron. A positive imbalance makes Vzz more positive, but uneven p orbitals, which aren't counted, often outweigh it.", "At Mg, O1, O2, O3, O4, O5, O6, O7, O8, O9, O10, O11, O12, O13, O14, O15, O16, O17, O18, O19 and O20, a coarser mesh of k-points may change the gradient by up to a quarter, or by 0.04 × 10²¹ V/m² where it is small.", "Where the asymmetry is near 1, Vzz's sign and axis say little.", "The remaining notes are on the crystal's structure and ground state.", "The magnetic order is undecided, since the lowest states are too close to rank with confidence.", "The electrons with a U may settle in several states, and this is the lowest that a search found in this cell.", "The ground state's Fermi level lies about 0.6 eV above a gap of about 1.5 eV, with 2 electrons between them for every 29 atoms.", "The crystal comes out as a metal with its U, which suits insulators: a U favours moments, and an order of charges or orbitals that would open a gap can be missed."]}, "run_times": {"this_property": ["r²SCAN+U+rVV10 single point with electric field gradients, 2 runs (29 atoms, spin-polarised): 1.9 min (144 k-points) and 3.4 min (288 k-points) on 16 vCPUs (AMD EPYC).", "r²SCAN+U+rVV10 single point (29 atoms, 384 k-points, spin-polarised): 4.1 min on 16 vCPUs (AMD EPYC).", "Together these used 2.5 vCPU-hours."]}}